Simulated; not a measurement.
{"formula": "Sr2TbAlSe5", "space_group": "Cmc2_1", "property": "point defect", "of": {"defect": "Sr on Tb's site"}, "method": {"name": "HSE06 supercell at one k-point, with the atoms held where r²SCAN+rVV10 left them after a search in PBEsol, and corrected for its size", "program": "VASP 6.6.1, with our DFT code for the band gap and the permittivities, and pydefect 0.10.1 for the correction", "known_error": "This sort of defect wasn't checked systematically, but donors' levels deeper than 0.1 eV were 0.3 eV from measured ones on average, and anion vacancies' 0.5 eV; it binds localised holes less deeply than our study in r²SCAN, by up to 2 eV in the widest gaps."}, "notes": ["Charges from +1 to −1 were calculated, in a supercell of 54 atoms whose images lie 11.0 Å apart. There, at one mean-value k-point, away from Γ, VASP relaxed nine defect structures with PBEsol, and then, with r²SCAN+rVV10, the best at each charge that the defect held. A relaxation stops, often at its first step in the second functional, once it is predicted to gain under 4 meV more in the first or 8 meV in the second, and that gain is counted. One that runs out of steps may have up to 50 meV left. The size correction (after Kumagai and Oba) uses a static permittivity of 12.5 to 13.1 by axis.", "Only the nearest neighbours are listed, so longer bonds may be left out.", "The remaining notes are on the crystal's structure and ground state.", "Tb is calculated as trivalent, with its 4f electrons held in the core, so their moment and levels are left out. Its PAW file is pslibrary's, regenerated with an added f projector that was set by agreement with VASP.", "The gap in r²SCAN+rVV10 is usually too narrow, but the 4f levels that are left out, above all Pr's and Tb's, can really lie inside a wide gap, and make the real one narrower still."], "caution": "Some of these results are doubtful; see the notes after them.", "structure": {"cell": {"a": 4.088, "b": 18.367, "c": 12.823}, "sites": [["Sr", "4a", 0, 0.1168, 0], ["Sr", "4a", 0, 0.1248, 0.3561], ["Tb", "4a", 0, 0.2064, 0.655], ["Al", "4a", 0, 0.4425, 0.2549], ["Se", "4a", 0, 0.0423, 0.6505], ["Se", "4a", 0, 0.2941, 0.0053], ["Se", "4a", 0, 0.3166, 0.3137], ["Se", "4a", 0, 0.356, 0.6761], ["Se", "4a", 0, 0.4975, 0.9148]], "relaxed_in": "r²SCAN+rVV10", "starting_structure": "a calculated one from the Alexandria database"}, "values": {"host_band_gap_eV": 2.46, "stable_charges": [0, -1], "further_charges_may_be_stable": true, "transition_levels": [{"charges": "0/-1", "above_valence_band_eV": null, "below_conduction_band_eV": null}]}, "ground_state": {"method": "r²SCAN+rVV10", "program": "our DFT code", "energy_above_hull_meV_per_atom": 8, "magnetic_order_without_4f_moments": "none"}, "notes_on_the_results": {"notes": ["VASP then ran HSE06 on three of the defect's structures and on the perfect cell, with the atoms held. Those are the states that were stable in r²SCAN or might become so, and the hybrid hasn't tested any other charge. The valence-band top is the perfect cell's highest level, moved by r²SCAN's step from its k-point to the true top, and the gap of 2.5 eV is HSE06's by our DFT code. The 4f electrons of Tb are held in the core, so any band edge, level or trapping that they would bring is left out.", "As the Fermi level rises through the gap, the defect's charge goes from 0 to −1. (0/−1) isn't settled: at a charge of 0, the study in r²SCAN, with self-interaction taken out, traps its hole, and the hybrid binds it less than that study does, and by under 0.6 eV if at all, on a structure from that study. It isn't known whether the defect can turn positive.", "Counting from the valence-band top, the study from r²SCAN+rVV10's energies, in the same gap, has (0/−1) at 0.38 eV. That study's energy at a charge of 0 isn't plain r²SCAN's, whose self-interaction tends to spread a carrier. The trapped hole's energy is taken from its orbital, as calculated in the same structure without that carrier.", "At a charge of −1, it has 6 Se at 2.96 to 3.16 Å, where Tb had 6 Se at 2.76 to 3.01 Å.", "With self-interaction taken out, the study in r²SCAN traps a hole 0.38 eV from the valence-band top, at a charge of 0. Methods can differ by half an eV or more on such a carrier, even on one structure.", "These further numbers aren't settled. A state at a charge of 0 isn't counted, since a carrier is bound less than in r²SCAN with its self-interaction taken out. If it is counted, then by HSE06's own states, at 0 and −1, (0/−1) lies 0.04 eV above the valence-band top. At a charge of 0 another structure lies 0.05 eV lower, but there a carrier has a wide orbital, which in so small a cell gains too much by exchange with itself.", "No starting structure put a second hole into the first one's distortion, so a state with two may lie lower than any here, which would deepen its level or add one.", "HSE06 often makes so wide a gap too narrow, by a few tenths of an eV or, in the widest, by over 2 eV, so levels may lie further from one edge or both than is given, and one just inside the true gap may be missed."]}, "run_times": {"this_property": ["Our DFT code, r²SCAN single point, 2 runs (18 atoms): 32 s (20 k-points) and 84 s (80 k-points) on 4 vCPUs (Intel Xeon).", "Our DFT code, r²SCAN single point with band energies (18 atoms, 20 k-points, bands at 48 k-points): 29 s on 16 vCPUs (Intel Xeon).", "Our DFT code, r²SCAN single point with band energies, 2 runs (18 atoms): 26 s (20 k-points, bands at 9 k-points) and 61 s (81 k-points, bands at 4 k-points) on 4 vCPUs (Intel Xeon).", "Our DFT code, HSE06 single point (18 atoms, 20 k-points): 3.3 min on 16 vCPUs (Intel Xeon).", "Our DFT code, r²SCAN DFPT Γ-point phonons, permittivity and Born charges with their ground state (18 atoms, 40 k-points, 384-point k-mesh for the field's response in a reduced basis): 40 min on 16 vCPUs (Intel Xeon).", "pydefect, finite-size charge corrections, 18 runs: 2 to 4 s each on 4 vCPUs (AMD EPYC), summing to 54 s.", "Its runs, timed or not, include those on the perfect crystal, and the semilocal search for the defect's structures."]}}